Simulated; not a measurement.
{"formula": "CuGaOS", "space_group": "P2_1/c", "property": "point defect", "of": {"defect": "Fe on Cu's site"}, "method": {"name": "r²SCAN supercell at one k-point, searched from several starting structures in PBEsol, relaxed in VASP, given its energies by single points in our DFT code, corrected for its size, and set against HSE06's band edges", "program": "VASP 6.6.1 for the supercells' structures, with our DFT code for their energies, our DFT code for the band edges and the permittivity, and pydefect 0.10.1 for the correction", "known_error": "Twenty-nine levels of Ti to Cu, nearly all in tetrahedral semiconductors, were 0.2 eV from measured ones on average, but both in gaps of over 3.5 eV were 0.8 too high; formation energies were 0.5 eV off for Schottky and Frenkel pairs, nearly all in halides, and a like calculation of neutral oxygen vacancies was 0.8 eV off. All those tests but the oxygen vacancies' had VASP's energies for the supercells, and not our DFT code's. The cells weren't relaxed again in our DFT code, which would usually change the energies only slightly. A capture's relaxation and emission peak are more sensitive to that."}, "notes": ["Charges from +3 to −1 were calculated, in a supercell of 64 atoms whose images lie 10.5 Å apart. There, at one mean-value k-point, away from Γ, VASP relaxed 26 defect structures with PBEsol, and then, with r²SCAN, the best at each charge that the defect held. A relaxation stops, often at its first step in the second functional, once it is predicted to gain under 4 meV more in the first or 8 meV in the second, and that gain is counted. One that runs out of steps may have up to 50 meV left. The size correction (after Kumagai and Oba) uses a static permittivity of 8.4 to 11.0 by axis, from our DFT code's perturbation theory with r²SCAN. That functional gives this crystal a direct gap of only 0.44 eV, so the permittivity is a rough one, from a coarse k-mesh that avoids the points of high symmetry.", "Where Fe has a partly filled d or f shell, its levels are less sure, since r²SCAN misplaces such a shell.", "Only the nearest neighbours are listed, so longer bonds may be left out.", "The remaining notes are on the crystal's structure and ground state.", "r²SCAN puts Cu's and Ag's filled d levels too high, so such a compound's gap is typically 0.6 to 1.1 eV too narrow, and can close."], "caution": "Some of these results are doubtful; see the notes after them.", "values": {"host_band_gap_eV": 1.34, "stable_charges": [1, 0], "transition_levels": [{"charges": "+1/0", "above_valence_band_eV": 1.08, "below_conduction_band_eV": 0.25}], "formation_energy_with_fermi_level_at_valence_band_top_eV": {"+1": 0.33, "0": 1.41}, "formation_energy_with_fermi_level_in_mid_gap_eV": 1.0, "growth_for_these_energies": {"favours_the_defect": "most", "chemical_potentials_from_elements_at_0_K_eV": {"Fe": -0.82, "Cu": 0.0}, "in_equilibrium_with": ["the phases into which the crystal would decompose, in its place", "elemental Cu", "solid Cu₃S₂ (structure by analogy)", "solid CuFeS₂ from the Materials Project"]}, "unpaired_electrons": {"+1": 4, "0": 3}, "capture_of_a_carrier": {"charge_before": 0, "captures": "hole", "zero_phonon_line_eV": 1.08, "relaxation_energy_eV": 0.19, "mean_phonon_energy_meV": 37, "huang_rhys_factor": null, "classical_barrier_to_nonradiative_capture_eV": null, "emission_peak_if_radiative_eV": 0.89, "emission_width_at_300_K_eV": 0.25}}, "structure": {"cell": {"a": 8.685, "b": 5.255, "c": 5.884, "beta": 86.36}, "sites": [["Cu", "4e", 0.0231, 0.2452, 0.4938], ["Ga", "4e", 0.3911, 0.0846, 0.6725], ["O", "4e", 0.468, 0.1907, 0.3785], ["S", "4e", 0.1461, 0.5139, 0.2384]], "relaxed_in": "r²SCAN", "starting_structure": "a calculated one from the Open Quantum Materials Database"}, "ground_state": {"method": "r²SCAN", "program": "our DFT code", "energy_above_hull_meV_per_atom": 90, "magnetic_order": "none"}, "notes_on_the_results": {"notes": ["Aligned by the mean electrostatic potential, HSE06's valence-band top lies 0.66 eV below r²SCAN's, and its conduction-band bottom 0.23 eV above r²SCAN's, whose gap is 0.45 eV with the supercell's settings. Unless it is said below, a deep level stays put while those edges move, so its depth changes by that edge's shift.", "The formation energies and levels are from single points in our DFT code with r²SCAN, at the same k-point, on the structures that VASP relaxed: the perfect cell's and the defect's at charges of +3, +1 and 0. The elements' energies are our DFT code's too, as the chemical potentials are. The structures, the spins, the orbitals that decide which states count and the relaxation that follows a capture are VASP's. So are r²SCAN's own gap and band edges above. Any other structure's energy is VASP's, plus the two codes' difference at the nearest of those charges.", "At a charge of +1, with four unpaired electrons and 86% of the atoms' spin on one Fe, it has 4 S at 2.36 Å and 3 Cu at 2.66 to 2.74 Å, where Cu had 4 S at 2.28 to 2.44 Å and 2 Cu at 2.61 to 2.71 Å. At a charge of 0, with three unpaired electrons and 90% of the atoms' spin on one Fe, it has 4 S at 2.31 to 2.36 Å and 3 Cu at 2.65 to 2.73 Å, where Cu had 4 S at 2.28 to 2.44 Å and 2 Cu at 2.61 to 2.71 Å.", "These energies put the crystal 90 meV per atom above its competing phases of other formulas, so it is taken as level with them, which narrows the chemical potentials' range or fixes them.", "At a charge of 0 the defect can capture a hole from the valence-band top, which frees 1.08 eV. The atoms then move, by 2.0 amu^½ Å in mass-weighted distance, and give 0.19 eV to phonons, so the emission peaks at 0.89 eV. Of that relaxation, 0.10 eV is the correction for the cell's size, mostly for the ions' polarisation beyond it. The motion and its forces are only those within the cell. By the forces that set off that motion, the phonons' mean energy is 37 meV. That makes the band 0.20 eV wide at half its height in the cold, and 0.25 eV at 300 K. The classical barrier to capture and the Huang–Rhys factor are too sensitive to the small forces that were left on the initial structure to be given. Any error in HSE06's gap passes into these energies. Stiff modes rule the phonons' mean energy, so a Huang–Rhys factor made from it would be a lower bound. This isn't the light of a transition within Fe's own d or f shells, which wasn't calculated. In our tests in GaN, this method's emission peaks were 0.15 to 0.9 eV too low.", "With the Fermi level at the valence-band top, the formation energy is 3.34 eV at a charge of +3. By these runs that charge is never stable, and in a larger cell the defect may not keep it.", "O₂ is taken as no richer than at 1000 K and 1 bar, and all else is at 0 K. No growth is in equilibrium with so unstable a crystal. Its own atoms' chemical potentials are on average 0.09 eV higher than those that are used, and one element's may be many times that, which would shift the formation energies, but not the levels."]}, "run_times": {"this_property": ["Our DFT code, r²SCAN single point (16 atoms, 36 k-points): 6 s on 4 vCPUs (AMD EPYC 9R45).", "Our DFT code, HSE06 single point (16 atoms, 75 k-points): 1.7 min on 16 vCPUs (Intel Xeon).", "Our DFT code, r²SCAN single point with band energies (16 atoms, 80 k-points, bands at 4 k-points): 20 s on 4 vCPUs (Intel Xeon).", "Our DFT code, r²SCAN DFPT permittivity and Born charges with their ground state (16 atoms, 32 k-points): 90 s on 16 vCPUs (AMD EPYC).", "Our DFT code, r²SCAN DFPT Γ-point phonons with their ground state (16 atoms, 32 k-points): 19 min on 16 vCPUs (Intel Xeon).", "pydefect, finite-size charge corrections, 30 runs: 2 to 4 s each on 4 vCPUs, summing to 85 s.", "Our DFT code, r²SCAN single point, 4 runs (64 atoms, 1 k-point): from 65 s to 2.4 min (spin-polarised, charged cell) on 4 vCPUs (Intel Xeon), summing to 7.0 min.", "Its runs, timed or not, include those on the perfect crystal, and any on an element, but not those behind its hull of competing phases."]}}